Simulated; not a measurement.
{"formula": "TlPF6", "space_group": "R-3", "property": "band gap", "method": {"name": "HSE06, without phonons or spin–orbit coupling, but for the values that name the coupling", "program": "dft", "known_error": "In our tests on ten halides of Tl or Pb, HSE06 without spin–orbit coupling missed the measured gap by 0.3 eV on average, either way."}, "notes": ["HSE06's band edges were sought on its k-mesh, at points where the ground state's bands lie at or near their edges, and where its own levels pointed to a narrower gap. So a place that symmetry doesn't fix is usually taken from those bands, and is only rough.", "The change that spin–orbit coupling makes to the gap is from HSE06 made self-consistent with it.", "In our tests on five halides of Tl or Pb, HSE06's gap with the coupling was 0.4 to 1.0 eV narrower than the measured one.", "Coordinates of k are in the reciprocal axes of the conventional cell."], "structure": {"cell": {"a": 7.329, "c": 7.423}, "sites": [["Tl", "3a", 0, 0, 0], ["P", "3b", 0, 0, 0.5], ["F", "18f", 0.0564, 0.2014, 0.6265]], "relaxed_in": "r²SCAN", "starting_structure": "a calculated one from the Alexandria database"}, "values": {"band_gap_eV": 7.36, "gap_type": "indirect", "valence_top_at": "near k = (0.69, −0.45, 0.5)", "conduction_bottom_at": "zone-boundary point k = (0.5, 0, 0.5)", "least_direct_gap_eV": 7.42, "least_direct_gap_at": "zone-boundary point k = (0.5, 0, 0.5)", "band_gap_with_spin_orbit_eV": 7.03, "least_direct_gap_with_spin_orbit_eV": 7.09}, "ground_state": {"method": "r²SCAN", "program": "dft", "energy_above_hull_meV_per_atom": 0, "band_gap_eV": 6.64, "band_gap_with_spin_orbit_eV": 6.27, "magnetic_order": "none"}, "run_times": {"this_property": ["HSE06 single point with band energies, 2 runs (8 atoms, 54 k-points): 8 s (bands at 2 k-points) and 10 s (bands at 3 k-points) on 16 vCPUs (Intel Xeon).", "HSE06+SOC single point with band energies (8 atoms, 54 k-points, bands at 2 k-points): 67 s on 16 vCPUs (Intel Xeon).", "Together these used 23 vCPU-minutes."]}}